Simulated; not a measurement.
{"material": "amorphous Si₅₂Al₄₈ oxide", "family": "silicate glasses and oxynitrides", "design": {"base": "Si", "second": "Al", "second_percent": 48, "third": null, "third_percent": 0, "fourth": null, "fourth_percent": 0, "nitrogen": 0}, "nominal_atomic_percent": {"Al": 17.39, "O": 63.77, "Si": 18.84}, "method": "The learned potential PET-MAD-S 1.6 cooled 6 melts of about 101 atoms (starting temperature 3700 to 4500 K) at 81 to 99 K/ps, with its pressure corrected to DFT's, to 45% of their starting temperature, and then to 300 K in a few ps. r²SCAN+rVV10 then relaxed each glass's atoms and volume at 0 K. Springs kept the hot anions from pairing. So fast a quench leaves more disorder than a real glass has, and the composition may really crystallise or unmix. VASP then calculated the cells in r²SCAN+rVV10 at one k-point, without spin. A cell counts as relaxed if no force is over 0.15 eV/Å. A learned potential proposes how the ions follow a strain or a field, and directions in which it slides are pinned. That can leave one cell's modulus a fifth too high. The moduli are Voigt's averages, an upper bound. Neighbours are counted within 1.32 times the cation's usual distance to its three nearest anions, and their means are over the cations. The mean bond length averages each kind of bond's median. The formation energy is from the elements' crystals and molecules, whose runs had their own cutoff and k-meshes, with no correction. The electrons' responses are plain r²SCAN's. The spectrum is of independent electrons on a finer mesh, with the empty bands raised by HSE06's shift. Tauc's line is fitted where α is 30,000 to 200,000 per cm, and no gap is given where it ends well below the cells' lowest transitions. The index is at 633 nm, from ε∞ in a finite field, with that spectrum's dispersion.", "check_against_measurements": {"summary": "Against measurements on dense films and bulk glasses of oxides and oxynitrides, this method's mean error, and its root-mean-square error in a change, were: density 1% low and 5% (45 cases); Young's modulus 18% low and 21% (29 cases); index 1% high and 3% (34 cases); dielectric constant κ 3% low and 37% (76 cases); Tauc gap 13% low and 23% (31 cases, and 1 with no value). Over amorphous materials of all sorts, they were 1% high and 2% for 50 bond lengths, and 1% high and 13% for 53 coordination numbers. No formation energy or thermal conductivity was compared.", "properties": {"density": {"bar": "met", "least_change_taken_as_resolved": "12%"}, "Young's modulus": {"bar": "missed, with an error in a change of 21% (23% among films), against a bar of 11% and 64% for predicting no change", "least_change_taken_as_resolved": "26%"}, "refractive index": {"bar": "missed, with an error in a change of 4.1% among films, against a bar of 3.5% and 19% for predicting no change", "least_change_taken_as_resolved": "7%"}, "dielectric constant κ": {"bar": "missed, with an error in a change of 37% (45% among films), against a bar of 15% and 90% for predicting no change", "least_change_taken_as_resolved": "57%"}, "Tauc gap": {"bar": "missed, with an error in a change of 23%, against a bar of 9% and 39% for predicting no change", "least_change_taken_as_resolved": "26%"}, "mean bond length": {"bar": "missed, with an error in a change of 2.7% among films, against a bar of 2% and 22% for predicting no change", "least_change_taken_as_resolved": "4%"}, "mean coordination number": {"bar": "missed, with an error in a change of 13% (15% among films), against a bar of 10% and 69% for predicting no change", "least_change_taken_as_resolved": "17%"}}}, "density_g_per_cm3": {"mean": 2.583, "standard_error": 0.062, "cells": 6}, "youngs_modulus_gpa": {"mean": 82.257, "standard_error": 4.208, "cells": 5}, "refractive_index": {"mean": 1.548, "standard_error": 0.018, "cells": 4}, "static_dielectric_constant": {"mean": 5.675, "standard_error": 0.434, "cells": 4}, "tauc_gap_ev": {"mean": 6.229, "standard_error": 0.027, "cells": 4}, "mean_coordination": {"mean": 4.191, "standard_error": 0.03, "cells": 6}, "mean_bond_length_angstrom": {"mean": 1.711, "standard_error": 0.003, "cells": 6}, "formation_energy_ev_per_atom": {"mean": -3.036, "standard_error": 0.007, "cells": 6}, "reuss_lower_bound_on_youngs_modulus_gpa": 68.324, "neighbours": {"Al": {"O": {"number": 4.358, "median_distance_angstrom": 1.799}}, "O": {"Al": {"number": 1.194, "median_distance_angstrom": 1.799}, "Si": {"number": 1.189, "median_distance_angstrom": 1.622}}, "Si": {"O": {"number": 4.035, "median_distance_angstrom": 1.622}}}, "spectrum": {"note": "Near and below the gap it includes the defect states that so fast a quench leaves.", "photon_energy_ev": [5.2, 5.7, 6.2, 6.7, 7.2, 7.7, 8.2, 8.7, 9.2], "epsilon_2": [0.0, 0.002, 0.011, 0.049, 0.121, 0.249, 0.405, 0.573, 0.768]}, "notes_on_the_results": {"remarks": ["Cell 1 gave no elastic constants. They came out unstable, which this method's noise can cause.", "HSE06's highest filled and lowest empty levels at Γ, which may be a defect's, lie 6.23, 5.57, 5.81, 5.59 eV apart in the cells. It puts the six levels on each side of the gap 1.14 eV further apart, on average, than r²SCAN does.", "Tauc's line is fitted to the cells' mean r²SCAN spectrum of independent electrons, raised by that much, where α is 30,000 to 200,000 cm⁻¹. α first reaches 10,000 cm⁻¹ at 6.75 eV and 100,000 cm⁻¹ at 8.30 eV.", "The cells' own indices are 1.595, 1.512, 1.536, 1.547, and those cells' mean density is 2.565 g/cm³."]}, "run_times": ["melt and quench on the learned potential PET-MAD-S 1.6 (with VASP's single points, to correct its pressure), 2 runs (102 atoms): 4,038 to 8,726 s each on 4 vCPUs (AMD EPYC, Intel Xeon).", "r²SCAN+rVV10 relaxation in VASP, 6 runs (97 to 102 atoms): 244 to 428 s each on 16 vCPUs (AMD EPYC, Intel Xeon).", "r²SCAN response to a field in VASP, 4 runs (97 to 102 atoms): 554 to 1,628 s each on 16 vCPUs (AMD EPYC, Intel Xeon).", "r²SCAN+rVV10 force constants in VASP, 4 runs (97 to 102 atoms): 451 to 645 s each on 16 vCPUs (AMD EPYC, Intel Xeon).", "r²SCAN+rVV10 elastic constants in VASP, with no result: 1,181 s on 16 vCPUs (AMD EPYC).", "HSE06 levels in VASP, 4 runs (97 to 102 atoms): 114 to 128 s each on 16 vCPUs (AMD EPYC, Intel Xeon).", "r²SCAN optical spectrum in VASP, 4 runs (97 to 102 atoms): 387 to 693 s each on 16 vCPUs (AMD EPYC, Intel Xeon).", "melt and quench on the learned potential PET-MAD-S 1.6, 4 runs (97 to 102 atoms): 3,425 to 6,563 s each on 4 vCPUs (AMD EPYC, Intel Xeon).", "r²SCAN response to a field in VASP (again, by damped steps, as the Born charges had missed their sum rule), 3 runs (97 to 102 atoms): 1,626 to 2,547 s each on 16 vCPUs (AMD EPYC).", "r²SCAN+rVV10 elastic constants in VASP, 5 runs (97 to 102 atoms): 602 to 1,305 s each on 16 vCPUs (AMD EPYC, Intel Xeon)."]}